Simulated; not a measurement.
{"formula": "C12H8N2O7S", "space_group": "Cc", "property": "spin–orbit splittings at the band edges", "method": {"name": "r²SCAN with spin–orbit coupling", "program": "dft", "known_error": "In our tests on 11 semiconductors with no atom heavier than tellurium, r²SCAN's split-off energies were typically 5% under the measured ones (in Carrier and Wei, arXiv:cond-mat/0403409), while its gaps are usually too narrow, and its spin splittings have had only one test against measurement (Sakano et al., arXiv:1205.3005)."}, "notes": ["The bands, and so the gap, were made self-consistent with spin–orbit coupling, with no atom moved.", "Coordinates of k are in the reciprocal axes of the conventional cell.", "The remaining notes are on the crystal's structure and ground state.", "In a crystal of molecules, the gap in r²SCAN+rVV10 was typically 35 to 45% narrower than by G₀W₀ in our tests."], "structure": {"cell": {"a": 7.862, "b": 8.682, "c": 18.387, "beta": 94.72}, "sites": [["C", "4a", 0, 0.0315, 0], ["C", "4a", 0.0098, 0.4356, 0.3205], ["C", "4a", 0.1027, 0.3163, 0.0534], ["C", "4a", 0.119, 0.2437, 0.2445], ["C", "4a", 0.1332, 0.0374, 0.0542], ["C", "4a", 0.1482, 0.3697, 0.2902], ["C", "4a", 0.1829, 0.1823, 0.0799], ["C", "4a", 0.3194, 0.2493, 0.7556], ["C", "4a", 0.3487, 0.1271, 0.8036], ["C", "4a", 0.4159, 0.3374, 0.4726], ["C", "4a", 0.4574, 0.3151, 0.7254], ["C", "4a", 0.4686, 0.1946, 0.4997], ["H", "4a", 0.0265, 0.4671, 0.8572], ["H", "4a", 0.1443, 0.4274, 0.0747], ["H", "4a", 0.1941, 0.0668, 0.5753], ["H", "4a", 0.1919, 0.2937, 0.7434], ["H", "4a", 0.2767, 0.4118, 0.3033], ["H", "4a", 0.3119, 0.3474, 0.4307], ["H", "4a", 0.4062, 0.0913, 0.4782], ["H", "4a", 0.4415, 0.4145, 0.6902], ["O", "4a", 0.0225, 0.2337, 0.4948], ["O", "4a", 0.0642, 0.1274, 0.8249], ["O", "4a", 0.2251, 0.0492, 0.3771], ["O", "4a", 0.2571, 0.1594, 0.2224], ["O", "4a", 0.3254, 0.3767, 0.924], ["O", "4a", 0.4035, 0.3564, 0.1528], ["O", "4a", 0.469, 0.0769, 0.1462], ["N", "4a", 0.2032, 0.0644, 0.8376], ["N", "4a", 0.446, 0.3806, 0.9706], ["S", "4a", 0.3486, 0.1993, 0.1496]], "relaxed_in": "r²SCAN+rVV10", "starting_structure": "a measured one from the Crystallography Open Database"}, "values": {"r²SCAN_gap_without_the_coupling_eV": 2.9, "r²SCAN_gap_with_the_coupling_eV": 2.9, "valence_top_at": "Γ", "conduction_bottom_at": "zone-boundary point k = (0, 1, 0)", "valence_spin_splitting_meV": 0, "valence_spin_splitting_coefficient_α_eV_Å": "under 0.05", "conduction_spin_splitting_meV": 0, "conduction_spin_splitting_coefficient_α_eV_Å": "under 0.05"}, "ground_state": {"method": "r²SCAN+rVV10", "program": "dft", "energy_above_hull_meV_per_atom": 466, "magnetic_order": "none"}, "notes_on_the_results": {"notes": ["Without the coupling, neither edge is a threefold level that lies clear of the other bands, so no split-off energy is given.", "Spins at the valence edge: the band's two branches lie within 1 meV of each other. Near Γ they have no splitting that is linear in k, or one with a coefficient under 0.05 eV Å.", "Spins at the conduction edge: the band's two branches lie within 1 meV of each other. Near the zone-boundary point k = (0, 1, 0) they have no splitting that is linear in k, or one with a coefficient under 0.05 eV Å."]}, "run_times": {"this_property": ["r²SCAN single point, 2 runs (60 atoms): 5 s (16 k-points) and 64 s (72 k-points) on 16 vCPUs.", "r²SCAN single point with band energies, 3 runs (60 atoms, 16 k-points): from 18 s (bands at 10 k-points) to 44 s (bands at 40 k-points) on 16 vCPUs (Intel Xeon), summing to 98 s.", "r²SCAN+SOC single point with band energies (60 atoms, 16 k-points, with a search for the band edges over many further k-points): 3.5 min on 16 vCPUs (Intel Xeon).", "Together these used 1.7 vCPU-hours."]}}